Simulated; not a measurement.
{"formula": "CuAg6Au12", "space_group": "R-3", "property": "plasma frequency and Fermi velocity", "method": {"name": "r²SCAN", "program": "The DFT code and BoltzTraP2 26.3.1", "known_error": "In our tests on 28 metals, its plasma frequencies missed the measured ones by 13% in the median and were mostly too high, most of all in the magnets Fe and FeSn, at 1.7 and 2.6 times the measured."}, "notes": ["The sums over the Fermi surface are at 300 K, without spin–orbit coupling. The plasma frequency is Drude's, unscreened. All electrons are taken to have one mean free path λ, which isn't calculated. Correlations that make electrons heavier are left out."], "caution": "Some of these results are doubtful; see the notes after them.", "values": {"plasma_frequency_eV": 7.3, "rms_fermi_velocity_1e5_m_per_s": 11.5, "resistivity_times_mean_free_path_1e-16_ohm_m2": 11.1, "lowest_plasma_frequency_eV": 6.94, "highest_plasma_frequency_eV": 7.48, "resistivity_times_mean_free_path_along_best_axis_1e-16_ohm_m2": 10.7, "resistivity_times_mean_free_path_along_worst_axis_1e-16_ohm_m2": 11.8}, "structure": {"cell": {"a": 12.562, "c": 7.152}, "sites": [["Cu", "3a", 0, 0, 0], ["Ag", "18f", 0.0178, 0.139, 0.6668], ["Au", "18f", 0.0346, 0.2809, 0.3313], ["Au", "18f", 0.0762, 0.5625, 0.668]], "relaxed_in": "r²SCAN", "starting_structure": "a calculated one from the Alexandria database"}, "ground_state": {"method": "r²SCAN", "program": "dft", "energy_above_hull_meV_per_atom": 33, "magnetic_order": "none"}, "notes_on_the_results": {"notes": ["The plasma frequency is 7.48 eV in the ab plane and 6.94 along c, with a root mean square of 7.30. On their own k-mesh, these sums have 0.26 states per eV and atom at the Fermi level.", "The resistivity times λ is 10.7 × 10⁻¹⁶ Ω m² in the ab plane and 11.8 along c, with a harmonic mean of 11.1.", "A check of the slopes at some points suggests that the interpolation makes the plasma frequency about 4% too low."]}, "run_times": {"this_property": ["r²SCAN single point with band energies, 33 runs (19 atoms, 175 k-points): from 25 s (bands at 50 k-points) to 3.0 min (bands at 459 k-points) on 16 vCPUs, summing to 53 min.", "BoltzTraP2, band interpolation and Boltzmann transport, 5 runs (19 atoms, 7 bands): from 11 s (50 irreducible k-points) to 51 s (2,754 irreducible k-points) on 4 vCPUs (AMD EPYC), summing to 1.9 min.", "BoltzTraP2, band interpolation and Boltzmann transport (19 atoms, 7 bands, 8,143 irreducible k-points): 3.3 min on 32 vCPUs (AMD EPYC).", "Together these used 16 vCPU-hours."]}}